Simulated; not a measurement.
{"material": "amorphous SiO₂/largely crystalline HfO₂ with an oxide layer of 75% Ge and 25% Po", "family": "dipole layers between amorphous silica and largely crystalline hafnia", "design": {"dopant": "Po", "codopant": "Ge", "share": 75}, "added_cations_1e14_per_cm2": {"Ge": 5.44, "Po": 1.81}, "method": "Learned potentials made this structure. NEP89 quenched the two films, and PET-MAD relaxed them, and then, with every mass set to 25 u, melted the middle of the stack at 5000 K, held it at 3200 K for 4.5 ps, cooled it to 1400 K in 9 ps and then to 100 K, and relaxed it. r²SCAN at 500 eV (PAW, Γ point, dipole correction) then relaxed it for up to 12 steps, towards 0.12 eV/Å. Atoms tagged 0 stayed where the potentials put them, and those tagged 2 moved as one body. The undoped stacks' and crystalline oxides' values were calculated beforehand in the DFT code, with the same PAW files. A threshold shift is the vacuum step of a blank, which is the same stack with a layer of HfO₂, less this stack's.", "check_against_measurements": "This method missed its check: for six elements, differences between mean shifts were 0.32 V off, where 0.25 was allowed and predicting no change gives 0.44. That supports a large change's direction, and not its size. The other quantities are unchecked. No measured shift was compared for Ge. No measured shift was compared for Po.", "limits": "There is no silicon channel, gate metal or fixed charge, and the layer was put at the interface by hand. The potentials have no explicit long-range electrostatics. PET-MAD's energies favour large dipoles more than r²SCAN's do, so it probably exaggerates differences between layers. The slab's free faces can set its gap. The melt's height is fixed by an assumed volume for each oxide, which the added thickness mostly repeats.", "note": "This is one small glass. Its step scatters from glass to glass by 0.6 to 1.2 V, depending on the layer, so only the mean of many is a prediction. A state's shares are as the DFT code divides it among the atoms, and another division would give other shares.", "zero_of_the_shifts": "The blank only adds HfO₂ to HfO₂, which should shift nothing, yet its vacuum step lies 0.26 ± 0.05 V from that of the stack with no layer, for an unknown cause. So the zero of these shifts is unsure by about that much, and those from the blank were mostly more negative than the measured ones.", "threshold_shift_of_all_cells_V": {"mean": -0.609, "standard_error": 0.074, "cells": 126, "mean_from_the_stack_with_no_layer": -0.348}, "r2SCAN": {"vacuum_step_hafnia_less_silica_eV": -1.591, "slab_gap_eV": 3.633, "highest_filled_state_shares": {"O": 0.96, "Si": 0.01, "Hf": 0.01, "Po": 0.0, "Ge": 0.03}, "lowest_empty_state_shares": {"O": 0.49, "Si": 0.03, "Hf": 0.03, "Po": 0.39, "Ge": 0.06}, "threshold_shift_V": -0.304, "largest_force_left_eV_per_angstrom": 0.089, "dopants": {"Ge": {"effective_coordination_number": 4.28, "oxygen_bond_angstrom": 1.797, "share_of_its_oxygens_on_Si": 0.35, "share_of_its_oxygens_on_Hf": 0.4}, "Po": {"effective_coordination_number": 3.49, "oxygen_bond_angstrom": 2.042, "share_of_its_oxygens_on_Si": 0.43, "share_of_its_oxygens_on_Hf": 0.43}}, "Si_O_Si_bridges": 42, "oxygens_on_one_Si": 12, "O_O_bonds": 0}, "structure_from_the_learned_potentials": {"cell_angstrom": [10.5, 10.5, 29.0], "elements": "O O O O Si Si O Si Si Si Si O O Si O O O O Si O O O Si O O O Si Si O Si Si Si Si O O O O Si O O O Si O Si O O O O Si O O O O O O Si Si O Si O O O O O Si O O O O Si O O Hf O O O O O O O O O O O O O O Hf O Hf O Hf O O Hf O O O O O Hf Hf O Hf O O O O O Hf O Hf Hf Hf O Hf O Hf O Hf O O O O O O Hf Hf Hf O Hf O O O Hf Hf Hf O O O O Hf Hf O O Po Ge O O Ge O O O O O O O O Ge O O Ge O Ge Po O Ge O", "tags": "111001101011111101001001001001000101011101111011100000110100111010100101112111121122211222112212121121212222222112221212121211122212112121121112111111111111111111111111", "positions_angstrom": [[0.807, 6.524, 16.272], [9.158, 8.874, 11.379], [3.211, 8.612, 11.788], [1.158, 9.436, 7.15], [10.282, 9.322, 7.957], [6.334, 2.436, 13.063], [4.927, 2.054, 12.337], [3.871, 9.848, 6.465], [3.161, 5.619, 11.562], [7.702, 5.45, 6.416], [3.894, 0.174, 9.368], [3.959, 6.511, 10.466], [0.328, 6.84, 9.909], [3.535, 10.068, 14.037], [4.927, 9.982, 10.438], [0.528, 0.241, 11.819], [6.388, 6.367, 6.217], [0.768, 1.738, 14.635], [8.786, 3.986, 8.809], [4.925, 8.612, 6.295], [10.313, 4.438, 9.117], [4.45, 1.598, 8.786], [5.206, 7.167, 6.978], [9.096, 1.025, 10.43], [5.641, 7.363, 8.543], [8.546, 9.056, 5.377], [2.364, 7.855, 12.967], [4.771, 2.083, 7.273], [7.656, 3.997, 5.682], [1.026, 5.361, 9.608], [1.164, 9.407, 5.539], [3.706, 4.853, 7.873], [9.131, 0.048, 5.78], [4.968, 4.83, 8.884], [3.899, 6.18, 6.937], [8.243, 3.46, 10.238], [9.299, 10.493, 7.409], [8.689, 2.328, 11.319], [5.912, 7.894, 11.751], [6.576, 4.051, 13.19], [9.624, 7.906, 7.496], [9.915, 10.194, 10.79], [2.734, 0.471, 12.966], [7.196, 1.176, 15.783], [2.52, 0.385, 10.177], [0.422, 7.996, 5.131], [2.276, 2.464, 11.62], [6.604, 5.695, 10.6], [5.356, 6.199, 9.674], [3.931, 3.467, 7.041], [6.352, 2.299, 7.141], [4.395, 0.877, 6.23], [0.125, 0.099, 5.073], [2.744, 9.601, 5.28], [3.431, 0.519, 15.346], [3.597, 2.946, 12.438], [9.46, 7.758, 5.861], [8.815, 1.046, 15.367], [7.792, 2.586, 6.487], [8.871, 6.288, 5.64], [7.441, 1.764, 12.129], [1.705, 5.124, 11.068], [3.238, 3.12, 14.008], [8.246, 1.367, 5.498], [4.809, 9.055, 11.786], [8.867, 2.793, 7.698], [4.087, 4.354, 11.843], [2.251, 5.004, 8.572], [7.91, 5.144, 8.022], [1.986, 0.862, 11.603], [3.472, 9.816, 8.053], [0.114, 9.587, 9.48], [1.97, 2.492, 18.407], [5.652, 5.893, 19.5], [1.41, 9.602, 23.924], [8.35, 9.583, 20.233], [9.956, 9.142, 15.819], [2.659, 2.909, 16.542], [5.014, 3.688, 18.017], [6.652, 6.104, 23.927], [3.103, 9.598, 20.301], [6.788, 10.253, 16.448], [1.724, 7.852, 22.107], [9.467, 9.607, 23.874], [9.464, 6.112, 23.882], [8.343, 2.528, 20.197], [5.526, 2.777, 20.238], [5.505, 0.855, 23.495], [4.254, 4.362, 21.914], [8.097, 6.108, 22.405], [9.06, 3.685, 15.282], [4.57, 7.75, 19.713], [4.254, 0.855, 21.909], [6.98, 4.357, 22.111], [7.164, 6.29, 18.077], [6.979, 0.856, 22.111], [3.195, 6.208, 20.28], [4.21, 6.114, 23.872], [3.408, 5.77, 16.753], [8.883, 6.26, 16.332], [5.508, 4.356, 23.499], [4.589, 0.861, 19.897], [6.978, 7.856, 22.113], [4.235, 4.393, 19.844], [1.728, 0.855, 22.107], [9.507, 0.856, 21.921], [9.466, 2.606, 23.876], [6.653, 9.606, 23.927], [1.725, 4.358, 22.101], [2.842, 9.604, 22.391], [4.211, 9.607, 23.864], [9.642, 0.833, 19.858], [1.996, 9.632, 18.63], [0.262, 0.854, 23.502], [9.506, 4.358, 21.922], [5.504, 7.855, 23.5], [3.194, 0.79, 18.375], [0.262, 4.355, 23.503], [2.698, 8.689, 14.322], [0.26, 7.853, 23.505], [0.873, 0.653, 17.376], [1.409, 6.101, 23.925], [0.452, 9.784, 19.957], [1.409, 2.608, 23.918], [6.27, 0.939, 18.762], [0.399, 6.097, 19.656], [6.844, 2.845, 18.682], [2.845, 6.106, 22.394], [8.094, 9.606, 22.403], [4.212, 2.607, 23.863], [9.712, 4.422, 19.616], [6.653, 2.606, 23.923], [8.869, 0.351, 18.033], [0.279, 2.524, 19.547], [8.097, 2.606, 22.401], [9.753, 7.855, 19.852], [2.844, 2.607, 22.389], [3.038, 2.489, 20.244], [8.118, 4.454, 18.421], [9.507, 7.853, 21.921], [0.243, 4.392, 17.629], [1.907, 6.192, 18.059], [7.037, 9.63, 18.386], [4.254, 7.854, 21.911], [5.968, 7.941, 18.115], [4.687, 4.408, 16.118], [9.852, 0.259, 16.526], [6.256, 5.635, 16.466], [2.507, 4.376, 18.762], [10.248, 3.129, 14.089], [8.967, 6.165, 12.06], [7.013, 2.432, 16.763], [3.09, 7.949, 18.292], [4.946, 9.743, 13.292], [5.58, 9.508, 19.979], [3.016, 6.371, 12.989], [9.785, 2.887, 12.404], [6.368, 1.632, 14.46], [10.087, 7.368, 11.437], [8.568, 7.971, 18.094], [0.731, 4.553, 14.525], [9.951, 7.665, 16.732], [0.795, 7.75, 12.644], [2.45, 1.985, 15.098], [6.944, 6.116, 12.528], [8.417, 6.262, 20.192], [10.188, 4.953, 15.991], [0.568, 8.102, 18.136]]}, "structure_after_r2SCAN": {"cell_angstrom": [10.5, 10.5, 29.0], "elements": "O O O O Si Si O Si Si Si Si O O Si O O O O Si O O O Si O O O Si Si O Si Si Si Si O O O O Si O O O Si O Si O O O O Si O O O O O O Si Si O Si O O O O O Si O O O O Si O O Hf O O O O O O O O O O O O O O Hf O Hf O Hf O O Hf O O O O O Hf Hf O Hf O O O O O Hf O Hf Hf Hf O Hf O Hf O Hf O O O O O O Hf Hf Hf O Hf O O O Hf Hf Hf O O O O Hf Hf O O Po Ge O O Ge O O O O O O O O Ge O O Ge O Ge Po O Ge O", "tags": "111001101011111101001001001001000101011101111011100000110100111010100101112111121122211222112212121121212222222112221212121211122212112121121112111111111111111111111111", "positions_angstrom": [[0.582, 6.845, 16.275], [9.109, 8.897, 11.362], [3.179, 8.723, 11.828], [1.158, 9.436, 7.15], [10.282, 9.322, 7.957], [6.188, 2.644, 12.972], [4.852, 2.181, 12.158], [3.871, 9.848, 6.465], [3.126, 5.764, 11.561], [7.702, 5.45, 6.416], [3.888, 0.18, 9.372], [3.956, 6.644, 10.477], [0.289, 6.886, 9.835], [3.383, 10.263, 14.051], [4.914, 10.022, 10.472], [0.466, 0.311, 11.77], [6.388, 6.367, 6.217], [0.605, 2.027, 14.602], [8.786, 3.986, 8.809], [4.925, 8.612, 6.295], [10.311, 4.433, 9.144], [4.45, 1.598, 8.786], [5.206, 7.167, 6.978], [8.976, 1.056, 10.484], [5.641, 7.363, 8.543], [8.546, 9.056, 5.377], [2.318, 7.967, 12.986], [4.771, 2.083, 7.273], [7.656, 3.997, 5.682], [1.011, 5.403, 9.586], [1.164, 9.407, 5.539], [3.706, 4.853, 7.873], [9.131, 0.048, 5.78], [4.932, 4.855, 8.932], [3.899, 6.18, 6.937], [8.172, 3.497, 10.214], [9.299, 10.493, 7.409], [8.628, 2.406, 11.328], [5.876, 8.028, 11.996], [6.41, 4.257, 13.078], [9.624, 7.906, 7.496], [9.836, 10.234, 10.779], [2.616, 0.646, 12.94], [7.014, 1.588, 15.678], [2.501, 0.391, 10.159], [0.422, 7.996, 5.131], [2.198, 2.549, 11.461], [6.599, 5.882, 10.626], [5.33, 6.24, 9.687], [3.931, 3.467, 7.041], [6.352, 2.299, 7.141], [4.395, 0.877, 6.23], [0.125, 0.099, 5.073], [2.744, 9.601, 5.28], [3.191, 0.735, 15.345], [3.501, 3.042, 12.298], [9.46, 7.758, 5.861], [8.618, 1.458, 15.205], [7.792, 2.586, 6.487], [8.871, 6.288, 5.64], [7.405, 1.931, 12.226], [1.667, 5.274, 11.073], [3.141, 3.244, 13.865], [8.246, 1.367, 5.498], [4.77, 9.179, 11.876], [8.867, 2.793, 7.698], [4.008, 4.464, 11.762], [2.251, 5.004, 8.572], [7.91, 5.144, 8.022], [1.912, 0.946, 11.532], [3.472, 9.816, 8.053], [0.066, 9.633, 9.482], [1.685, 3.062, 18.253], [5.419, 6.417, 19.314], [1.198, 10.136, 23.768], [8.152, 10.083, 20.081], [9.789, 9.548, 15.692], [2.527, 3.316, 16.39], [4.839, 4.237, 17.813], [6.441, 6.638, 23.771], [2.906, 10.133, 20.153], [6.628, 10.674, 16.351], [1.513, 8.386, 21.952], [9.256, 10.141, 23.719], [9.252, 6.645, 23.726], [8.123, 3.029, 20.01], [5.308, 3.304, 20.063], [5.293, 1.388, 23.34], [4.043, 4.895, 21.758], [7.885, 6.641, 22.249], [8.839, 4.144, 15.006], [4.397, 8.297, 19.584], [4.043, 1.388, 21.754], [6.769, 4.89, 21.956], [6.903, 6.786, 17.804], [6.768, 1.389, 21.955], [2.953, 6.755, 20.076], [3.999, 6.648, 23.717], [3.232, 6.345, 16.578], [8.69, 6.656, 16.185], [5.297, 4.89, 23.343], [4.35, 1.394, 19.742], [6.767, 8.39, 21.958], [4.021, 4.905, 19.67], [1.516, 1.388, 21.951], [9.295, 1.389, 21.765], [9.255, 3.139, 23.72], [6.442, 10.14, 23.771], [1.514, 4.892, 21.946], [2.631, 10.137, 22.235], [4.0, 10.14, 23.708], [9.467, 1.332, 19.712], [1.781, 10.181, 18.492], [0.05, 1.388, 23.346], [9.294, 4.892, 21.766], [5.293, 8.389, 23.344], [2.938, 1.348, 18.261], [0.051, 4.888, 23.347], [2.578, 8.855, 14.326], [0.048, 8.386, 23.35], [0.65, 1.144, 17.251], [1.197, 6.634, 23.77], [0.255, 10.284, 19.833], [1.198, 3.141, 23.763], [5.994, 1.438, 18.571], [0.155, 6.542, 19.361], [6.633, 3.332, 18.512], [2.634, 6.639, 22.238], [7.883, 10.14, 22.248], [4.0, 3.14, 23.708], [9.45, 4.883, 19.46], [6.442, 3.139, 23.767], [8.688, 0.805, 17.892], [0.1, 3.008, 19.54], [7.885, 3.139, 22.246], [9.542, 8.322, 19.702], [2.632, 3.141, 22.233], [2.819, 3.067, 20.082], [7.817, 5.006, 18.31], [9.296, 8.386, 21.765], [-0.136, 4.488, 17.488], [1.827, 6.814, 17.969], [6.842, 10.143, 18.297], [4.043, 8.388, 21.756], [5.778, 8.464, 17.988], [4.412, 4.926, 15.945], [9.664, 0.684, 16.369], [5.996, 6.164, 16.182], [2.311, 4.92, 18.523], [10.119, 3.434, 14.008], [8.973, 6.216, 12.048], [6.904, 2.881, 16.622], [2.953, 8.546, 18.129], [4.817, 9.958, 13.346], [5.386, 10.042, 19.876], [3.003, 6.488, 13.016], [9.762, 3.046, 12.326], [6.069, 1.958, 14.419], [10.073, 7.405, 11.382], [8.38, 8.406, 17.933], [0.642, 4.81, 14.53], [9.755, 8.069, 16.621], [0.771, 7.82, 12.59], [2.302, 2.251, 15.046], [6.961, 6.252, 12.548], [8.244, 6.765, 20.096], [9.988, 5.286, 15.899], [0.4, 8.615, 17.99]]}, "run_times": ["melt and quench of 2 cells with the learned potential PET-MAD, 64 runs (168 atoms): 3,401 to 5,595 s each on 4 vCPUs (AMD EPYC, Intel Xeon).", "r²SCAN relaxation, 128 runs (168 atoms): 415 to 2,333 s each on 16 vCPUs (AMD EPYC, Intel Xeon).", "HSE06 single point, 4 runs (168 atoms): 967 to 1,011 s each on 16 vCPUs (AMD EPYC)."]}